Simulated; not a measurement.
{"formula": "Sr2PtInO6", "space_group": "Fm-3m", "property": "relaxed structure and formation energy", "method": {"name": "r²SCAN", "program": "our DFT code", "known_error": "On oxides and halides in our tests, it missed measured formation enthalpies by 0.07 eV per atom and volumes by 1% on average. Its competing phases and elements may have used any of our builds. Put on one zero, their energies agreed within 0.13 meV per atom in nine of ten, but about one magnetic run in fifty ended in another state."}, "notes": ["A learned potential took the relaxation's first steps, and DFT finished it. No distortion of lower symmetry was looked for, except any that an order of spins or orbitals brings, so the crystal may be unstable against one.", "The values with spin–orbit coupling rest on a further run, with no atom moved and the spins started along c. All the others leave it out. In our tests on six compounds, our DFT code and VASP differed by 0.01 eV per atom on average in the coupling's effect on the formation energy.", "The hull is built from a list of measured and predicted phases of these elements, in the same method. Most of those were relaxed by a learned potential and then loosely by DFT, which in a few left the potential's cell as it was.", "In our tests the cohesive energies of 22 transition metals missed by 0.4 eV per atom on average, and a compound carries its elements' errors in proportion.", "The states at the Fermi level are averaged over about 0.1 eV.", "The formation energy is relative to fcc Sr (ferromagnetic in r²SCAN, unlike the real metal; the moments lower that metal by about 8 meV per Sr atom), fcc Pt, tetragonal In and O₂ molecules.", "Our list of phases has no other structure of this formula, so none was compared.", "Without a U, r²SCAN can turn an insulating oxide or halide with moments into a metal.", "The magnetic orders were compared without spin–orbit coupling, which is strong on Pt, and can change which is lowest.", "r²SCAN can give a metal moments that are too large, or that the real one lacks, and can choose the wrong order."], "caution": "Some of these results are doubtful; see the notes after them.", "structure": {"cell": {"a": 8.096}, "sites": [["Sr", "8c", 0.25, 0.25, 0.25], ["Pt", "4a", 0, 0, 0], ["In", "4b", 0.5, 0.5, 0.5], ["O", "24e", 0.2419, 0, 0]], "relaxed_in": "r²SCAN", "before_relaxation": {"source": "a calculated one from the Alexandria database", "space_group": "Fm-3m", "cell": {"a": 8.199}, "sites": [["Sr", "8c", 0.25, 0.25, 0.25], ["Pt", "4a", 0, 0, 0], ["In", "4b", 0.5, 0.5, 0.5], ["O", "24e", 0.2424, 0, 0]]}}, "values": {"formation_energy_eV_per_atom": -1.907, "energy_above_hull_meV_per_atom": 56, "cohesive_energy_eV_per_atom": 4.78, "band_gap_eV": 0.0, "states_at_fermi_level_per_eV_per_atom": 0.38, "unenhanced_sommerfeld_coefficient_mJ_per_K2_per_mol_of_atoms": 0.91, "density_g_per_cm3": 7.27, "volume_Å3_per_atom": 13.27, "magnetic_order": "ferromagnetic", "kind_of_order_is_decided_in_this_method": true, "net_moment_μB_per_formula_unit": 0.99, "formation_energy_with_spin_orbit_eV_per_atom": -1.931, "band_gap_with_spin_orbit_eV": 0.0, "states_at_fermi_level_with_spin_orbit_per_eV_per_atom": 0.39, "dimensions_of_bonding": 3, "is_polar": false, "nearest_neighbours_Å": {"Pt–O": 1.96, "In–O": 2.09, "Sr–O": 2.86}, "neighbours": {"Sr": "12 O at 2.86 Å [SrO₁₂ cuboctahedron]", "Pt": "6 O at 1.96 Å [PtO₆ octahedron]", "In": "6 O at 2.09 Å [InO₆ octahedron]", "O": "1 Pt at 1.96 Å, 1 In at 2.09 Å (Pt–O–In 180°) and 4 Sr at 2.86 Å"}, "shortest_distances_of_other_pairs_Å": {"Sr–Pt": 3.51, "Sr–In": 3.51}, "lowest_mixture_of_other_formulas": [{"formula": "Pt2In2O7", "space_group": "Fd-3m", "share_of_atoms": 0.367, "formation_energy_eV_per_atom": -1.295, "structure_is_from": "the Materials Project"}, {"formula": "Sr4PtO6", "space_group": "R-3c", "share_of_atoms": 0.367, "formation_energy_eV_per_atom": -2.488, "structure_is_from": "the Materials Project"}, {"formula": "SrO2", "space_group": "C2/c", "share_of_atoms": 0.15, "formation_energy_eV_per_atom": -2.097, "structure_is_from": "OQMD"}, {"formula": "SrIn2O4", "space_group": "Pnma", "share_of_atoms": 0.117, "formation_energy_eV_per_atom": -2.242, "structure_is_from": "the Materials Project"}], "energy_above_that_mixture_meV_per_atom": 56}, "notes_on_the_results": {"notes": ["Through its 12 O, Sr shares faces with 6 Sr, 4 Pt and 4 In, and corners with 12 Sr. Through its 6 O, Pt shares faces with 8 Sr, and corners with 6 In. Through its 6 O, In shares faces with 8 Sr, and corners with 6 Pt.", "The SrO₂ in the mixture lies 9 meV per atom below a measured form, which is in space group I4/mmm (COD 1010114).", "The Pt ions lie on a symmetry axis and, by a rough count from the net moment, may have their d level partly filled. Uniform strains that split it led to no clearly lower state, but no run started from a Jahn–Teller distortion that alternates from ion to ion. So r²SCAN could have missed a gap that needs such a distortion, or an order of the orbitals or charges.", "Spin–orbit coupling takes its largest spin moment from 0.33 to 0.05 μB."]}, "run_times": {"relaxation_and_ground_state": ["The learned potential PET-MAD, first guess at the structure, which DFT may not use (10 atoms): 12 s on 4 vCPUs (Intel Xeon).", "Our DFT code, r²SCAN single point, 12 runs: from 6 s (10 atoms, 6×6×6 k-mesh, light settings) to 48 s (20 atoms, 108 k-points, spin-polarised, light settings) on 4 vCPUs (Intel Xeon), summing to 3.2 min.", "Our DFT code, r²SCAN relaxation (10 atoms, 7×7×7 k-mesh, spin-polarised, 5 steps): 11 s on 16 vCPUs (Intel Xeon).", "Our DFT code, r²SCAN single point with band energies (10 atoms, 9×9×9 k-mesh, bands at 72 k-points, spin-polarised): 13 s on 16 vCPUs (Intel Xeon).", "Our DFT code, r²SCAN single point with band energies (10 atoms, 9×9×9 k-mesh, bands at 3 k-points, spin-polarised): 17 s on 4 vCPUs (Intel Xeon).", "Our DFT code, r²SCAN single point with density of states (10 atoms, 5×5×5 k-mesh, 10×10×10 k-mesh for the density of states, spin-polarised): 21 s on 4 vCPUs (Intel Xeon).", "Our DFT code, r²SCAN+SOC single point with density of states, 2 runs (10 atoms, 5×5×5 k-mesh, 10×10×10 k-mesh for the density of states): 23 to 41 s each on 16 vCPUs (Intel Xeon).", "Our DFT code, r²SCAN+SOC single point with density of states (10 atoms, 5×5×5 k-mesh, 10×10×10 k-mesh for the density of states): 82 s on 16 vCPUs (Intel Xeon).", "Together these used 61 vCPU-minutes."]}}